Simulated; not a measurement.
{"formula": "Sb2Te2Se", "space_group": "R-3m", "property": "point defect", "of": {"defect": "N on Se's site"}, "method": {"name": "r²SCAN+rVV10 supercell at one k-point, searched from several starting structures in PBEsol, corrected for its size, and set against HSE06's band edges", "program": "VASP 6.6.1, with our DFT code for the band edges and the permittivity, and pydefect 0.10.1 for the correction", "known_error": "Twenty-four acceptors' levels were 0.26 eV from measured ones on average, and mostly too deep; formation energies were 0.5 eV off for Schottky and Frenkel pairs, nearly all in halides, and a like calculation of neutral oxygen vacancies was 0.8 eV off."}, "notes": ["Charges from +1 to −1 were calculated, in a supercell of 50 atoms whose images lie 11.1 Å apart. There, at one mean-value k-point, away from Γ, VASP relaxed eight defect structures with PBEsol, and then, with r²SCAN+rVV10, the best at each charge that the defect held. A relaxation stops, often at its first step in the second functional, once it is predicted to gain under 4 meV more in the first or 8 meV in the second, and that gain is counted. One that runs out of steps may have up to 50 meV left. The size correction (after Kumagai and Oba) uses a static permittivity of 20 to 151 by axis, from our DFT code's perturbation theory with r²SCAN. That functional gives this crystal a direct gap of only 0.21 eV, so the permittivity is a rough one, from a coarse k-mesh that avoids the points of high symmetry.", "N₂ is taken as no richer than at 1000 K and 1 bar, and all else is at 0 K.", "Only the nearest neighbours are listed, so longer bonds may be left out.", "The remaining notes are on the crystal's structure and ground state.", "The ground state's two gaps alone don't show whether spin–orbit coupling has inverted the bands.", "Without spin–orbit coupling, a narrow gap in r²SCAN+rVV10 of a compound of Sb, Te, Hg or Tl can be too wide as well as too narrow.", "With spin–orbit coupling a gap in r²SCAN+rVV10 is usually too narrow, unless the bands are inverted, so it needn't be nearer the real one than the gap without."], "caution": "Some of these results are doubtful; see the notes after them.", "structure": {"cell": {"a": 4.199, "c": 30.499}, "sites": [["Sb", "6c", 0, 0, 0.3919], ["Te", "6c", 0, 0, 0.218], ["Se", "3a", 0, 0, 0]], "relaxed_in": "r²SCAN+rVV10", "starting_structure": "a measured one from the Crystallography Open Database"}, "values": {"host_band_gap_eV": 0.35, "stable_charges": [0, -1], "transition_levels": [{"charges": "0/-1", "above_valence_band_eV": 0.0, "below_conduction_band_eV": 0.34, "kind": "shallow acceptor"}], "formation_energy_with_fermi_level_at_valence_band_top_eV": {"0": 2.89, "-1": 2.89}, "formation_energy_with_fermi_level_in_mid_gap_eV": 2.72, "growth_for_these_energies": {"favours_the_defect": "most", "chemical_potentials_from_elements_at_0_K_eV": {"N": -1.03, "Se": -0.56}, "in_equilibrium_with": ["N₂ gas at 1000 K and 1 bar", "elemental Sb", "solid Sb₂Te₃ from the Materials Project"]}}, "ground_state": {"method": "r²SCAN+rVV10", "program": "our DFT code", "energy_above_hull_meV_per_atom": 0, "magnetic_order": "none"}, "notes_on_the_results": {"notes": ["Aligned by the mean electrostatic potential, HSE06's valence-band top lies 0.12 eV below r²SCAN+rVV10's, and its conduction-band bottom 0.06 eV above r²SCAN+rVV10's, whose gap is 0.16 eV with the supercell's settings. These values leave out spin–orbit coupling, which narrows the ground state's gap by 0.11 eV. Unless it is said below, a deep level stays put while those edges move, so its depth changes by that edge's shift.", "The level (0/−1) is shallow: no deeper state of its hole was found by a search that began in PBEsol, and a hydrogen-like model with a calculated band mass of 0.15 free-electron masses binds it by under 0.01 eV.", "At a charge of −1, it has 3 Sb at 2.18 Å, where Se had 6 Sb at 3.01 Å, and lies 0.8 Å off the site.", "With the Fermi level at the valence-band top, the formation energy is 4.86 eV at a charge of +1. By these runs that charge is never stable, and in a larger cell the defect may not keep it.", "The remaining notes are on the crystal's structure and ground state.", "Learned potentials relaxed some other structures of this formula and put them higher, and DFT didn't calculate them, so one may still be lower."]}, "run_times": {"this_property": ["Our DFT code, r²SCAN single point, 2 runs (5 atoms): 6 s (100 k-points) and 8 s (338 k-points) on 4 vCPUs (AMD EPYC).", "Our DFT code, r²SCAN single point with band energies, 4 runs (5 atoms): from 3 s (121 k-points, bands at 4 k-points) to 10 s (169 k-points, bands at 88 k-points) on 4 vCPUs (AMD EPYC), summing to 22 s.", "Our DFT code, HSE06 single point with band energies, 4 runs (5 atoms, 100 k-points): from 37 s (bands at 3 k-points) to 56 s (bands at 4 k-points) on 16 vCPUs (AMD EPYC), summing to 3.1 min.", "Our DFT code, r²SCAN DFPT permittivity and Born charges with their ground state (5 atoms, 64 k-points): 3.5 min on 4 vCPUs (AMD EPYC).", "Our DFT code, r²SCAN DFPT Γ-point phonons with their ground state (5 atoms, 64 k-points): 4.2 min on 4 vCPUs (AMD EPYC).", "pydefect, finite-size charge corrections, 7 runs: 2 s each on 4 vCPUs (AMD EPYC), summing to 14 s.", "Its runs, timed or not, include those on the perfect crystal, and any on an element, but not those behind its hull of competing phases."]}}